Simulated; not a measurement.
{"formula": "CaRu2PN", "space_group": "Cmcm", "property": "Mössbauer parameters", "of": {"nucleus": "99Ru"}, "method": {"name": "r²SCAN", "program": "dft", "known_error": "In our tests its isomer shifts missed 11 measured ones by 0.06 mm/s on average, of a range of 1.9."}, "notes": ["The parameters are for atoms at rest. Velocities are for the γ ray of 89.4 keV. The coupling is eQVzz, for the excited level's tabulated quadrupole moment Q of +231 mb (Stone, IAEA, INDC(NDS)-0833, 2021).", "The isomer shift is against Ru metal, from the density at the nucleus by a straight line that is fitted to the measured shifts of 11 sites. Four of those are complex ions, which we calculated in salts of our own choice. We haven't compared this nucleus's calculated couplings with measured ones.", "Where the asymmetry is near 1, the signs and Vzz's axis say little."], "values": {"sites": {"Ru": {"isomer_shift_mm_per_s": -0.32, "quadrupole_coupling_mm_per_s": 0.48, "Vzz_1e21_V_per_m2": 6.26, "asymmetry": 0.94, "Vzz_axis": "towards a neighbouring N"}}}, "structure": {"cell": {"a": 3.67, "b": 11.168, "c": 6.97}, "sites": [["Ca", "4c", 0, 0.46, 0.25], ["Ru", "8f", 0, 0.1639, 0.0513], ["P", "4c", 0, 0.7308, 0.25], ["N", "4a", 0, 0, 0]], "relaxed_in": "r²SCAN", "starting_structure": "a calculated one from the Alexandria database"}, "ground_state": {"method": "r²SCAN", "program": "dft", "energy_above_hull_meV_per_atom": 107, "magnetic_order": "none"}, "notes_on_the_results": {"notes": ["By Löwdin's projections, Ru's d orbitals hold 7.27 electrons, and dxy + dx²−y² − (dxz + dyz)/2 − dz² is +0.50, with z along the axis of Vzz. These counts move charge from anions to cations, so they compare only between sites with like neighbours, and to about 0.03 electron. A positive imbalance makes Vzz more positive, but uneven p orbitals, which aren't counted, often outweigh it."]}, "run_times": {"this_property": ["r²SCAN single point with electric field gradients, 2 runs (10 atoms): 8 s (1,344 k-points) and 43 s (3,024 k-points) on 16 vCPUs.", "r²SCAN single point (10 atoms, 600 k-points): 73 s on 4 vCPUs (Intel Xeon).", "Together these used 18 vCPU-minutes."]}}